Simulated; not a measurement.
{"formula": "Na2BaThTe4", "space_group": "P2/m", "property": "band gap", "method": {"name": "HSE06, without phonons or spin–orbit coupling, but for the values that name the coupling", "program": "dft", "known_error": "In our tests on 150 semiconductors to which it gave 1 to 4 eV, HSE06 missed the measured gap by 0.3 eV on average, and was up to about 1 eV too narrow in ionic ones."}, "notes": ["HSE06's band edges were sought on its k-mesh, at points where the ground state's bands lie at or near their edges, and where its own levels pointed to a narrower gap. So a place that symmetry doesn't fix is usually taken from those bands, and is only rough.", "The change that spin–orbit coupling makes to the gap is from HSE06 made self-consistent with it.", "In our tests on 16 gaps under 4 eV, HSE06 with the coupling was 0.2 eV narrower than measured on average, and it can be 1 eV narrower in an ionic crystal.", "Coordinates of k are in the reciprocal axes of the conventional cell."], "structure": {"cell": {"a": 7.843, "b": 4.672, "c": 8.265, "beta": 109.82}, "sites": [["Na", "1a", 0, 0, 0], ["Na", "1f", 0, 0.5, 0.5], ["Ba", "1e", 0.5, 0.5, 0], ["Th", "1g", 0.5, 0, 0.5], ["Te", "2m", 0.2495, 0, 0.7218], ["Te", "2n", 0.256, 0.5, 0.2728]], "relaxed_in": "r²SCAN+rVV10", "starting_structure": "a calculated one from the Alexandria database"}, "values": {"band_gap_eV": 1.85, "gap_type": "indirect, but nearly direct", "valence_top_at": "near k = (0.03, 0.13, −0.03)", "conduction_bottom_at": "Γ", "least_direct_gap_eV": 1.88, "least_direct_gap_at": "Γ", "band_gap_with_spin_orbit_eV": 1.64, "gap_type_with_spin_orbit": "direct, or nearly so", "least_direct_gap_with_spin_orbit_eV": 1.64}, "ground_state": {"method": "r²SCAN+rVV10", "program": "dft", "energy_above_hull_meV_per_atom": 45, "band_gap_eV": 1.6, "band_gap_with_spin_orbit_eV": 1.41, "magnetic_order": "none"}, "notes_on_the_results": {"notes": ["At their nearest, the two edges' k-points lie 0.17 Å⁻¹ apart."]}, "run_times": {"this_property": ["HSE06 single point with band energies, 2 runs (8 atoms): 10 s (18 k-points, bands at 1 k-point) and 25 s (45 k-points, bands at 8 k-points) on 16 vCPUs (Intel Xeon).", "HSE06+SOC single point with band energies (8 atoms, 18 k-points, bands at 1 k-point): 49 s on 16 vCPUs (Intel Xeon).", "Together these used 22 vCPU-minutes."]}}